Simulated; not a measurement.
{"material": "amorphous SiO₂/largely crystalline HfO₂ with an oxide layer of 75% Ti and 25% Yb", "family": "dipole layers between amorphous silica and largely crystalline hafnia", "design": {"dopant": "Ti", "codopant": "Yb", "share": 25}, "added_cations_1e14_per_cm2": {"Ti": 5.44, "Yb": 1.81}, "method": "Learned potentials made this structure. NEP89 quenched the two films, and PET-MAD relaxed them, and then, with every mass set to 25 u, melted the middle of the stack at 5000 K, held it at 3200 K for 4.5 ps, cooled it to 1400 K in 9 ps and then to 100 K, and relaxed it. r²SCAN in VASP at 420 eV (PAW, Γ point, dipole correction) then relaxed it for up to 12 steps, towards 0.12 eV/Å. Atoms tagged 0 stayed where the potentials put them, and those tagged 2 moved as one body. A threshold shift is the vacuum step of a blank, which is the same stack with a layer of HfO₂, less this stack's. The learned potential is poor for open 4f shells, so it melted Lu in place of Yb, and only the DFT relaxation tells the two apart. There Yb is trivalent, with its 4f electrons held in the core, so their levels are left out of the gap. Our DFT code has no PAW file of Eu, Gd or Yb with 4f in the core, so VASP calculated these cells. The undoped ones are our DFT code's.", "check_against_measurements": "This method missed its check: for six elements, differences between mean shifts were 0.32 V off, where 0.25 was allowed and predicting no change gives 0.44. That supports a large change's direction, and not its size. The other quantities are unchecked. Measured with Ti alone, in other stacks: about +0.25 V for 1 nm of its oxide (Maeng et al., Applied Physics Letters 96, 082905, 2010). No measured shift was compared for Yb.", "limits": "There is no silicon channel, gate metal or fixed charge, and the layer was put at the interface by hand. The potentials have no explicit long-range electrostatics. PET-MAD's energies favour large dipoles more than r²SCAN's do, so it probably exaggerates differences between layers. The slab's free faces can set its gap. The melt's height is fixed by an assumed volume for each oxide, which the added thickness mostly repeats.", "note": "This is one small glass. Its step scatters from glass to glass by 0.6 to 1.2 V, depending on the layer, so only the mean of many is a prediction. A state's shares are of its weight inside VASP's PAW spheres, and another division would give other shares.", "zero_of_the_shifts": "The blank only adds HfO₂ to HfO₂, which should shift nothing, yet its vacuum step lies 0.26 ± 0.05 V from that of the stack with no layer, for an unknown cause. So the zero of these shifts is unsure by about that much, and those from the blank were mostly more negative than the measured ones. This layer's mean shift is negative from the blank and positive from the stack with no layer, so the calculation doesn't show which way it moves a threshold.", "threshold_shift_of_all_cells_V": {"mean": -0.087, "standard_error": 0.07, "cells": 126, "mean_from_the_stack_with_no_layer": 0.182}, "r2SCAN": {"vacuum_step_hafnia_less_silica_eV": -2.408, "slab_gap_eV": 2.722, "highest_filled_state_shares": {"O": 0.96, "Si": 0.0, "Hf": 0.01, "Ti": 0.01, "Yb": 0.02}, "lowest_empty_state_shares": {"O": 0.09, "Si": 0.0, "Hf": 0.05, "Ti": 0.86, "Yb": 0.0}, "threshold_shift_V": 0.464, "largest_force_left_eV_per_angstrom": 0.108, "dopants": {"Ti": {"effective_coordination_number": 4.34, "oxygen_bond_angstrom": 1.89, "share_of_its_oxygens_on_Si": 0.48, "share_of_its_oxygens_on_Hf": 0.56}, "Yb": {"effective_coordination_number": 6.5, "oxygen_bond_angstrom": 2.263, "share_of_its_oxygens_on_Si": 0.36, "share_of_its_oxygens_on_Hf": 0.79}}, "Si_O_Si_bridges": 38, "oxygens_on_one_Si": 20, "O_O_bonds": 0}, "structure_from_the_learned_potentials": {"cell_angstrom": [10.5, 10.5, 29.0], "elements": "O O O O O Si Si O Si Si Si Si O O O O O O Si O O O Si O Si Si O Si Si O O O O O O Si O O O O Si O O O O Si Si Si O O O Si Si Si O O O O O O O Si O O O Si O O Si Si O O Hf Hf O Hf Hf O Hf O O O O O Hf O O O O Hf O O Hf Hf Hf Hf Hf O Hf O O Hf Hf O O O O O O O O Hf O O Hf O Hf O O O O O Hf O O Hf O O O O O Hf O O O O Hf O Hf O O O Hf O O Ti O Ti O O Ti Ti Ti Ti O O O O O O Yb O Yb O O O O", "tags": "11100010101011010011110001001100010111001110101101010011110111000111000021212112221112111112212111112221211122222222222121111112212221112112122211111111111111111111111", "positions_angstrom": [[7.872, 0.507, 10.286], [1.455, 7.69, 9.891], [6.108, 7.307, 12.836], [3.056, 2.138, 5.311], [9.836, 2.84, 7.604], [6.588, 8.017, 8.56], [7.958, 4.567, 12.678], [6.633, 6.939, 7.356], [2.873, 8.242, 9.396], [5.746, 5.693, 6.868], [3.68, 4.405, 14.813], [9.728, 3.36, 6.049], [9.976, 9.546, 10.138], [8.498, 3.113, 12.197], [7.892, 8.933, 8.406], [2.502, 3.93, 13.692], [4.562, 0.267, 6.478], [6.863, 2.815, 7.544], [6.112, 6.539, 11.387], [9.964, 0.75, 12.104], [4.037, 3.22, 11.727], [6.48, 7.415, 10.064], [1.737, 2.535, 6.144], [1.404, 1.349, 7.221], [3.181, 6.99, 6.724], [0.951, 6.155, 10.041], [0.522, 5.616, 8.553], [4.098, 9.515, 7.345], [8.114, 8.166, 16.514], [3.817, 0.573, 15.418], [2.936, 9.624, 8.496], [5.341, 8.984, 8.234], [10.031, 4.957, 6.174], [1.741, 10.241, 11.283], [1.696, 6.51, 6.323], [0.315, 0.277, 10.814], [3.704, 8.634, 10.755], [3.518, 10.004, 13.111], [3.284, 7.019, 8.358], [5.412, 4.876, 8.23], [2.638, 0.023, 14.39], [0.518, 1.51, 9.746], [7.128, 5.275, 11.471], [1.871, 3.975, 6.913], [1.021, 6.046, 13.547], [6.883, 3.196, 5.949], [10.19, 6.659, 12.717], [1.333, 4.814, 14.511], [3.531, 8.483, 6.222], [8.823, 6.718, 16.646], [0.426, 2.668, 5.189], [3.32, 10.037, 11.507], [5.512, 3.273, 8.344], [0.095, 1.511, 8.176], [10.258, 6.281, 11.123], [4.617, 5.925, 11.169], [9.031, 5.658, 13.23], [3.788, 6.79, 17.85], [6.562, 4.777, 5.819], [2.486, 5.159, 15.709], [4.154, 0.741, 10.841], [8.71, 10.056, 9.245], [9.449, 0.382, 8.078], [4.343, 6.039, 6.144], [8.344, 2.953, 5.341], [5.023, 2.061, 11.159], [5.624, 2.71, 9.816], [4.509, 3.363, 15.674], [0.892, 5.282, 7.014], [4.426, 1.811, 6.102], [4.299, 2.592, 7.525], [5.72, 2.302, 5.254], [7.366, 1.841, 23.381], [0.51, 3.091, 19.707], [2.113, 0.698, 23.801], [7.558, 7.651, 19.828], [3.866, 1.848, 23.381], [3.753, 1.545, 17.995], [2.079, 5.643, 18.366], [2.11, 5.952, 23.809], [0.363, 3.101, 21.802], [9.113, 8.391, 23.75], [5.915, 5.74, 16.248], [2.208, 1.841, 19.988], [4.104, 2.755, 19.666], [5.618, 0.698, 23.804], [1.879, 4.443, 20.143], [3.672, 4.311, 18.379], [8.416, 1.719, 18.947], [7.482, 0.194, 15.377], [9.56, 6.969, 19.367], [0.361, 5.627, 21.994], [3.861, 7.102, 23.378], [2.669, 8.031, 16.425], [9.114, 9.759, 22.272], [6.735, 3.876, 15.856], [7.341, 3.294, 19.562], [5.906, 1.706, 19.797], [10.043, 2.754, 16.528], [7.541, 8.591, 18.018], [9.111, 5.95, 23.811], [0.363, 1.844, 23.382], [5.615, 9.762, 22.276], [6.44, 1.921, 15.375], [5.613, 5.954, 23.808], [1.198, 6.923, 17.087], [6.238, 0.306, 17.218], [4.477, 5.399, 13.833], [7.366, 0.376, 21.983], [5.613, 3.14, 23.756], [9.114, 3.136, 23.764], [2.112, 9.765, 22.272], [2.11, 8.393, 23.744], [0.362, 8.353, 21.791], [7.364, 7.098, 23.381], [0.362, 0.38, 21.986], [9.113, 4.508, 22.289], [7.373, 3.099, 21.802], [5.61, 8.394, 23.75], [4.19, 7.748, 15.114], [3.864, 8.354, 21.792], [8.52, 3.982, 16.935], [1.991, 0.35, 18.567], [0.312, 4.458, 18.035], [5.821, 9.493, 20.103], [7.133, 0.161, 19.069], [3.21, 9.396, 17.782], [7.368, 8.348, 21.794], [3.862, 5.626, 21.995], [9.108, 1.358, 15.597], [3.867, 0.38, 21.988], [5.613, 4.514, 22.286], [2.115, 3.139, 23.756], [1.883, 7.154, 19.693], [5.647, 6.956, 19.665], [8.787, 9.454, 20.134], [0.362, 7.1, 23.378], [9.201, 4.091, 20.118], [5.368, 5.478, 18.278], [9.112, 0.693, 23.802], [0.647, 1.851, 17.963], [7.365, 5.626, 21.995], [2.11, 4.512, 22.285], [3.865, 3.101, 21.799], [9.034, 9.373, 15.937], [3.426, 4.865, 11.952], [6.864, 8.307, 15.457], [5.648, 6.976, 14.611], [1.404, 0.986, 14.145], [1.824, 9.253, 15.086], [9.202, 5.623, 18.045], [4.851, 1.509, 16.505], [8.015, 1.315, 11.971], [0.446, 8.362, 19.707], [6.211, 1.692, 12.162], [10.1, 8.19, 13.097], [7.509, 5.574, 18.806], [2.058, 5.191, 10.786], [7.06, 4.407, 14.019], [7.96, 0.128, 13.489], [3.933, 8.291, 19.587], [2.105, 9.644, 20.204], [10.231, 10.079, 13.997], [5.546, 4.288, 20.182], [6.11, 3.466, 17.833], [0.199, 3.893, 15.088], [0.469, 9.473, 18.342]]}, "structure_after_r2SCAN": {"cell_angstrom": [10.5, 10.5, 29.0], "elements": "O O O O O Si Si O Si Si Si Si O O O O O O Si O O O Si O Si Si O Si Si O O O O O O Si O O O O Si O O O O Si Si Si O O O Si Si Si O O O O O O O Si O O O Si O O Si Si O O Hf Hf O Hf Hf O Hf O O O O O Hf O O O O Hf O O Hf Hf Hf Hf Hf O Hf O O Hf Hf O O O O O O O O Hf O O Hf O Hf O O O O O Hf O O Hf O O O O O Hf O O O O Hf O Hf O O O Hf O O Ti O Ti O O Ti Ti Ti Ti O O O O O O Yb O Yb O O O O", "tags": "11100010101011010011110001001100010111001110101101010011110111000111000021212112221112111112212111112221211122222222222121111112212221112112122211111111111111111111111", "positions_angstrom": [[7.824, 0.511, 10.238], [1.416, 7.701, 9.871], [5.938, 7.139, 12.728], [3.056, 2.138, 5.311], [9.836, 2.84, 7.604], [6.588, 8.017, 8.56], [7.852, 4.505, 12.577], [6.633, 6.939, 7.356], [2.846, 8.23, 9.378], [5.746, 5.693, 6.868], [3.422, 4.21, 14.614], [9.728, 3.36, 6.049], [9.946, 9.557, 10.144], [8.465, 3.063, 12.174], [7.892, 8.933, 8.406], [2.222, 3.839, 13.489], [4.562, 0.267, 6.478], [6.863, 2.815, 7.544], [6.009, 6.415, 11.262], [9.915, 0.734, 12.118], [3.881, 3.075, 11.658], [6.462, 7.384, 10.044], [1.737, 2.535, 6.144], [1.404, 1.349, 7.221], [3.181, 6.99, 6.724], [0.866, 6.184, 10.026], [0.522, 5.616, 8.553], [4.098, 9.515, 7.345], [7.816, 7.98, 16.364], [3.714, 0.316, 15.402], [2.936, 9.624, 8.496], [5.341, 8.984, 8.234], [10.031, 4.957, 6.174], [1.71, 10.246, 11.278], [1.696, 6.51, 6.323], [0.282, 0.288, 10.824], [3.662, 8.578, 10.756], [3.458, 10.0, 13.071], [3.284, 7.019, 8.358], [5.412, 4.876, 8.23], [2.519, -0.085, 14.34], [0.498, 1.513, 9.754], [7.02, 5.146, 11.339], [1.871, 3.975, 6.913], [0.832, 6.072, 13.492], [6.883, 3.196, 5.949], [10.013, 6.68, 12.645], [1.089, 4.74, 14.328], [3.531, 8.483, 6.222], [8.485, 6.505, 16.484], [0.426, 2.668, 5.189], [3.289, 10.001, 11.465], [5.512, 3.273, 8.344], [0.095, 1.511, 8.176], [10.132, 6.338, 11.052], [4.524, 5.803, 10.986], [8.856, 5.658, 13.124], [3.418, 6.558, 17.637], [6.562, 4.777, 5.819], [2.266, 4.994, 15.541], [4.176, 0.643, 10.766], [8.699, 10.056, 9.226], [9.449, 0.382, 8.078], [4.343, 6.039, 6.144], [8.344, 2.953, 5.341], [4.971, 2.002, 11.111], [5.605, 2.703, 9.815], [4.254, 3.136, 15.426], [0.892, 5.282, 7.014], [4.426, 1.811, 6.102], [4.299, 2.592, 7.525], [5.72, 2.302, 5.254], [6.957, 1.627, 23.13], [0.112, 2.87, 19.466], [1.704, 0.484, 23.549], [7.138, 7.396, 19.608], [3.456, 1.634, 23.129], [3.427, 1.278, 17.848], [1.705, 5.431, 18.129], [1.701, 5.737, 23.557], [-0.047, 2.887, 21.55], [8.704, 8.177, 23.498], [5.579, 5.522, 16.087], [1.802, 1.64, 19.754], [3.713, 2.524, 19.458], [5.208, 0.483, 23.552], [1.465, 4.236, 19.913], [3.282, 4.071, 18.172], [8.089, 1.495, 18.911], [7.246, 0.01, 15.172], [9.144, 6.751, 19.172], [-0.049, 5.412, 21.742], [3.452, 6.887, 23.127], [2.366, 7.782, 16.175], [8.704, 9.545, 22.02], [6.443, 3.69, 15.645], [6.953, 3.063, 19.345], [5.536, 1.496, 19.604], [9.808, 2.614, 16.249], [7.174, 8.357, 17.848], [8.702, 5.735, 23.56], [-0.047, 1.63, 23.13], [5.205, 9.548, 22.024], [6.251, 1.743, 15.216], [5.204, 5.739, 23.556], [0.866, 6.711, 16.832], [6.05, 0.155, 17.078], [4.265, 5.205, 13.657], [6.956, 0.162, 21.732], [5.203, 2.925, 23.504], [8.705, 2.922, 23.512], [1.703, 9.551, 22.02], [1.7, 8.178, 23.493], [-0.047, 8.138, 21.54], [6.954, 6.884, 23.129], [-0.047, 0.165, 21.734], [8.703, 4.294, 22.037], [6.963, 2.885, 21.551], [5.2, 8.18, 23.499], [3.922, 7.546, 14.914], [3.454, 8.139, 21.541], [8.198, 3.702, 16.741], [1.621, 0.147, 18.332], [-0.038, 4.239, 17.806], [5.418, 9.268, 19.879], [6.812, -0.057, 18.96], [2.793, 9.147, 17.559], [6.958, 8.134, 21.542], [3.453, 5.411, 21.744], [8.919, 1.153, 15.378], [3.457, 0.165, 21.736], [5.204, 4.299, 22.034], [1.706, 2.925, 23.504], [1.482, 6.948, 19.433], [5.244, 6.723, 19.438], [8.394, 9.241, 19.925], [-0.048, 6.886, 23.126], [8.813, 3.926, 19.863], [4.969, 5.24, 18.069], [8.702, 0.478, 23.55], [0.299, 1.657, 17.714], [6.956, 5.411, 21.743], [1.701, 4.298, 22.033], [3.456, 2.887, 21.547], [8.745, 9.199, 15.835], [3.334, 4.763, 11.817], [6.587, 8.135, 15.288], [5.418, 6.778, 14.467], [1.314, 0.955, 14.249], [1.636, 9.104, 14.866], [8.817, 5.367, 17.874], [4.686, 1.362, 16.451], [7.937, 1.268, 11.924], [0.044, 8.16, 19.474], [6.139, 1.691, 12.159], [9.894, 8.199, 13.049], [7.09, 5.329, 18.581], [1.909, 5.173, 10.78], [6.907, 4.338, 13.894], [7.803, -0.034, 13.329], [3.537, 8.074, 19.341], [1.725, 9.447, 19.966], [10.09, 10.052, 13.982], [5.15, 4.06, 19.946], [5.731, 3.198, 17.597], [-0.08, 3.834, 14.87], [0.072, 9.306, 18.128]]}, "run_times": ["melt and quench of 2 cells with the learned potential PET-MAD, 64 runs (167 atoms): 2,597 to 5,814 s each on 4 vCPUs (AMD EPYC, Intel Xeon).", "r²SCAN relaxation in VASP, 128 runs (167 atoms): 1,083 to 16,173 s each on 16 vCPUs (AMD EPYC, Intel Xeon).", "HSE06 single point in VASP, 4 runs (167 atoms): 1,856 to 2,210 s each on 16 vCPUs (AMD EPYC, Intel Xeon)."]}